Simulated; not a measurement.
{"formula": "Li2RuF6", "space_group": "P4_2/mnm", "property": "electric field gradients and quadrupole couplings", "method": {"name": "r²SCAN", "program": "dft", "known_error": "In our tests on 74 crystals, none a known magnet or with a U, 83 quadrupole couplings lay typically 10% from the measured ones, but small ones can be far off, and in four salts with nearly degenerate d orbitals Fe's Mössbauer splittings were mostly 1.6 to 3 times too large."}, "notes": ["The gradients are for atoms at rest. Vzz is the tensor's principal value of largest size. A coupling is the size of eQVzz/h, for the isotope's tabulated quadrupole moment Q (Stone, IAEA, INDC(NDS)-0833, 2021). A site's number counts its element's sites in the structure's order.", "The gradients are those of the magnetic state, whose order, uneven filling of the orbitals or slight distortion can give a site a gradient or an asymmetry that the structure's symmetry forbids. Where it makes a site's atoms differ, the largest is given. An NQR line leaves out the hyperfine field of that order, which would split it.", "The remaining notes are on the crystal's structure and ground state.", "r²SCAN can choose the wrong magnetic order, or give one to a crystal that really has none."], "caution": "The crystal's structure or ground state is in some doubt; see the notes after the results.", "structure": {"cell": {"a": 4.601, "c": 9.136}, "sites": [["Li", "4e", 0, 0, 0.3317], ["Ru", "2a", 0, 0, 0], ["F", "4f", 0.2907, 0.2907, 0], ["F", "8j", 0.3039, 0.3039, 0.3392]], "relaxed_in": "r²SCAN", "starting_structure": "a calculated one from the Materials Project"}, "values": {"sites": {"Li": {"Vzz_1e21_V_per_m2": -0.067, "asymmetry": 0.15, "Vzz_axis": "at right angles to c (towards a neighbouring F)", "isotope": "7Li", "quadrupole_coupling_size_MHz": 0.064, "highest_NQR_line_MHz": 0.032}, "Ru": {"Vzz_1e21_V_per_m2": 22.5, "asymmetry": 0.13, "isotope": "101Ru", "quadrupole_coupling_size_MHz": 250, "highest_NQR_line_MHz": 74.9}, "F1": {"Vzz_1e21_V_per_m2": 12.6, "asymmetry": 0.16}, "F2": {"Vzz_1e21_V_per_m2": 13.7, "asymmetry": 0.11}}}, "ground_state": {"method": "r²SCAN", "program": "dft", "energy_above_hull_meV_per_atom": 0, "magnetic_order": "antiferromagnetic"}, "notes_on_the_results": {"notes": ["Among the atoms of Li, Vzz lies along 2 different directions.", "The remaining notes are on the crystal's structure and ground state.", "Without a U, the gap in r²SCAN of a compound with moments on an open d shell can be several times too narrow.", "The ground state leaves out spin–orbit coupling, which is strong on Ru, and can change or remove the moments, and with them the order and any gap."]}, "run_times": {"this_property": ["r²SCAN single point with electric field gradients (36 atoms, 96 k-points, spin-polarised): 15 s on 16 vCPUs (AMD EPYC)."]}}